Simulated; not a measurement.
{"subject": "A step of wet etching: the Si–Si bond of SiH₂(OH)–Si(SiH₃)(GeH₃)₂, attacked in water by peracetic acid, as an oxidant, with 3 further water molecules", "context": "The cluster is a free molecule that stands for one site of SiGe, with no lattice to hold it. The etchant is met in mixtures of HF, H₂O₂ and acetic acid. Clusters and etchants are crossed systematically, so this needn't be a workable etch, and one step's rate isn't a film's etch rate.", "cluster_smiles": "O[SiH2:1][Si:2]([SiH3])([GeH3])[GeH3]", "etchant_smiles": "[OH:3][O:4]C(C)=O", "numbered_atoms": "1 is the centre, 2 leaves it, and 3 or an atom like it attacks, and parts from 4. Protons on N, O, S and halogens are free to move, so the names are of the starting forms.", "total_charge": 0, "method": {"search": "A learned potential (OrbMol-v2), with a correction for the solvent that we fitted to DFT, searched at random for the complexes, intermediates and saddles, with protons passing directly or by way of the other molecules. It kept only paths on which the named etchant breaks the named bond, though a water may bind the centre too, and which leave the cluster's other bonds whole. So an attack by another of the molecules, on another bond or on a capping group may be faster. Most of that search ran on a quicker network that we taught to copy the potential, which then refined the lowest. All structures are closed shells, so no path by way of radicals, or of the solid's own electrons and holes, was searched.", "structures_and_vibrations": "B3LYP-D4 in PySCF, in a C-PCM continuum of water with SMD's radii (but at least 2 Å for metals), then converged the lowest candidates, followed each saddle downhill to both its ends by relaxations in short steps, and gave the vibrations, by differences of its forces. Its basis is def2-SVP on H to F, and def2-TZVP on heavier atoms without the main groups' f functions, with diffuse functions on N, chalcogens and halogens. Every structure, vibration and energy here is from DFT or beyond. ", "energies": "Final energies are single points by PySCF, in the def2-TZVPD basis with density fitting, in SMD's continuum of water at 25 °C, with SMD18's radii for Br and I and at least 2 Å for each metal. Elements past Kr have def2's scalar-relativistic core potentials, and there is no other relativity, no spin–orbit coupling and no counterpoise correction. The second continuum is C-PCM, with 1.2 times the van der Waals radii (1.32 Å for H, and at least 2.4 Å for metals) and no surface tensions. The values in a vacuum are on the same structures. There most ions with two or more negative charges don't bind their last electrons, which only the basis holds in. CCSD(T) is a composite estimate of its basis limit in a vacuum, with ωB97M-V's solvation energy added: Hartree–Fock in quadruple zeta, MP2's correlation extrapolated from triple and quadruple zeta (both by PySCF), and Psi4's DLPNO-CCSD(T) less its local MP2 in triple zeta, with its normal cut-offs, but for a tight one on pairs and looser ones on triples. The bases are jun-cc-pV(n+d)Z for H, B to F and Al to Cl, cc-pwCVnZ for the d block, and aug-cc-pwCVnZ less its highest diffuse shell for the heavier p block, with core potentials from Cu on. The d block's outer cores and the heavier p block's d shells are correlated, and other cores are frozen. On 14 small reactions of ours, the local approximation was 0.014 eV (0.6% of their mean size) from canonical CCSD(T) on average, and at most 0.04 eV (3%), and bound every complex a little too weakly.", "charges_and_bond_orders": "Charges, Wiberg's bond orders (both in intrinsic atomic orbitals) and frontier levels are ωB97M-V's in SMD. Atoms are numbered by their lines in that point's own structure, and angles are in degrees.", "free_energies": "A free energy adds to each method's energy the zero-point and thermal terms of a rigid rotor and harmonic oscillator, with Grimme's free-rotor entropy for soft modes, at 1 mol/L. Each state is the lowest arrangement that was found for it, with no symmetry number or entropy of conformers, so values are for one bond. Changes of conformer and of hydrogen bonds, the moves of protons away from an intermediate's centre or within the reactants' and products' complexes, and a metal's uptake of water are all taken to be fast.", "barriers_and_rates": "The barrier is the largest rise in free energy along the path, from the separate reactants, their complex, or any intermediate that is reached before that rise's top. B3LYP-D4, with estimated thermal terms, judges which minima off the path are so reached. But where such a minimum seemed deep enough to raise the barrier, and its way in lay within about 30 kJ/mol of that top, ωB97M-V at 25 °C settles it for all methods. Every method's barrier is along the path that is lowest by ωB97M-V, which needn't be its own lowest. Rates are Eyring's, with no tunnelling or recrossing. The continuum is that of pure water at 25 °C at every temperature, which is a rough stand-in for a hot or concentrated bath, and its own entropy is counted in the energy. Bringing molecules together costs a gas's entropy here, so a barrier from the separate reactants probably grows too fast with temperature, by roughly 15 kJ/mol in 100 K, and these rates give no reliable activation energy."}, "known_errors": "These calculations missed their check against measurements, in every method. On 31 measured rates of molecules in water, ωB97M-V's barriers are 13 kJ/mol (17%) off on average, which is over a hundredfold in rate. It orders 49 of 53 clearly different pairs of molecules' rates rightly, but its differences are about as far off as the measured ones are large. Against 19 etch rates of Si, Ge and their compounds, each taken as one site's barrier, it's 27 kJ/mol (30%) off, and orders only 16 of 21 clear pairs rightly, so it doesn't predict selectivities. Its 22 activation energies are 30 kJ/mol (51%) too low on average. No molecule tested an oxidation, fluoride's attack on Si, or any bond of Si or Ge but Si–O, and nothing tested HfO₂, ZrO₂, a low-k film or any III–V compound but AlN. For Si–Si and Si–H bonds, ωB97M-V's barriers are 4 kJ/mol (5%) off on average against five etch rates of silicon, in baths with no oxidant. In our oxidations by peroxides, ωB97M-V is on average 14 kJ/mol (about 12% of the barrier) above CCSD(T) at 100 highest saddles whose O–O is over 1.7 Å, by up to 49, but on average level with it at 292 shorter ones. So a barrier with a long O–O is probably too high, and its choice between two mechanisms with unlike O–O lengths is unreliable. The products' complex is the lowest oxidised form that was found, which may lie further steps beyond the last saddle. In our own tests, three new searches in place of the one, with an earlier and less thorough way of following them up, moved 102 barriers by 4 kJ/mol (6%) on average, 13 of them by over 10, and by at most 26. Converging and vibrating the structures again in a triple-zeta basis on every atom moved 21 smaller cases' barriers by 1.2 kJ/mol (1.4%) on average, and by at most 4. The forces leave out the grid's response. Adding it, on a finer grid, moved 34 structures' free energies by 0.3 kJ/mol on average (0.4% of a typical barrier), and by at most 3.", "separate_reactants": {"about": "The zero of every level is the cluster alone at 1 mol/L, and the etchant together with its waters at 1 mol/L, each in the continuum.", "cluster": {"centre": "Si2", "centre's_charge": 0.91, "centre's_neighbours": [{"atoms": "Si2–Si3", "group": "Si(Ge)(Ge)(Si), which leaves", "length_ang": 2.343, "bond_order": 0.95, "charge": -0.16}, {"atoms": "Si2–O1", "group": "OH", "length_ang": 1.67, "bond_order": 0.75, "charge": -0.91, "hydrogen_bonds_accepted": 0, "angle_from_the_leaving_atom": 111}, {"atoms": "Si2–H8", "group": "H", "length_ang": 1.483, "bond_order": 0.93, "charge": -0.15, "angle_from_the_leaving_atom": 112}, {"atoms": "Si2–H9", "group": "H", "length_ang": 1.49, "bond_order": 0.9, "charge": -0.17, "angle_from_the_leaving_atom": 110}], "highest_filled_eV": -9.358, "lowest_empty_eV": 0.706, "imaginary_modes_counted_as_real_per_cm": ["20i"]}, "etchant_with_its_waters": {"molecules": "C₂H₄O₃ + 3 H₂O", "highest_filled_eV": -11.032}}, "mechanism": "oxidation in several steps", "lowest_path_found": [{"point": "the reactants' complex", "molecules": "Ge₂Si₃H₁₂O + C₂H₄O₃ + 3 H₂O", "free_energy_at_25_C_kJ_per_mol": {"ωB97M-V": 24.4, "PBE0-D3(BJ)": 18.7, "r²SCAN-D4": 21.1, "LC-ωPBE-D3(BJ)": 23.0, "ωB97M-V in C-PCM": 39.1}, "energy_without_thermal_terms_by_ωB97M-V_kJ_per_mol": -42.3, "centre": "Si2", "centre's_charge": 0.89, "centre's_neighbours": [{"atoms": "Si2–Si3", "group": "Si(Ge)(Ge)(Si), which leaves", "length_ang": 2.346, "bond_order": 0.94, "charge": -0.16}, {"atoms": "Si2–O1", "group": "OH", "length_ang": 1.663, "bond_order": 0.75, "charge": -0.9, "hydrogen_bonds_accepted": 1, "angle_from_the_leaving_atom": 112}, {"atoms": "Si2–H16", "group": "H", "length_ang": 1.485, "bond_order": 0.93, "charge": -0.15, "angle_from_the_leaving_atom": 110}, {"atoms": "Si2–H17", "group": "H", "length_ang": 1.489, "bond_order": 0.91, "charge": -0.17, "angle_from_the_leaving_atom": 110}]}, {"point": "saddle 1", "what": "Between the two ends of its descents, Si2–O7 forms and H27 moves from O7 to O14.", "unstable_mode_per_cm": "167i", "that_mode_mostly_changes": ["O7–H27"], "free_energy_at_25_C_kJ_per_mol": {"ωB97M-V": 79.2, "PBE0-D3(BJ)": 79.7, "r²SCAN-D4": 73.4, "LC-ωPBE-D3(BJ)": 81.4, "ωB97M-V in C-PCM": 101.9}, "energy_without_thermal_terms_by_ωB97M-V_kJ_per_mol": 14.6, "centre": "Si2", "centre's_charge": 0.95, "centre's_neighbours": [{"atoms": "Si2–Si3", "group": "Si(Ge)(Ge)(Si), which leaves", "length_ang": 2.369, "bond_order": 0.89, "charge": -0.16}, {"atoms": "Si2–O1", "group": "OH", "length_ang": 1.763, "bond_order": 0.56, "charge": -0.97, "hydrogen_bonds_accepted": 0, "angle_from_the_leaving_atom": 96}, {"atoms": "Si2–O7", "group": "O(O)", "length_ang": 1.93, "bond_order": 0.4, "charge": -0.56, "hydrogen_bonds_accepted": 0, "angle_from_the_leaving_atom": 93}, {"atoms": "Si2–H16", "group": "H", "length_ang": 1.5, "bond_order": 0.85, "charge": -0.2, "angle_from_the_leaving_atom": 115}, {"atoms": "Si2–H17", "group": "H", "length_ang": 1.493, "bond_order": 0.88, "charge": -0.2, "angle_from_the_leaving_atom": 117}], "other_changing_bonds": [{"atoms": "O7–H27", "length_ang": 2.242, "bond_order": 0}], "other_imaginary_modes_counted_as_real_per_cm": ["8i"]}, {"point": "intermediate 1", "what": "an adduct", "molecules": "Ge₂Si₃C₂H₁₅O₄⁻ + H₃O⁺ + 2 H₂O", "free_energy_at_25_C_kJ_per_mol": {"ωB97M-V": 69.5, "PBE0-D3(BJ)": 67.0, "r²SCAN-D4": 52.1, "LC-ωPBE-D3(BJ)": 77.8, "ωB97M-V in C-PCM": 78.5}, "energy_without_thermal_terms_by_ωB97M-V_kJ_per_mol": -4.2, "centre": "Si2", "centre's_charge": 0.97, "centre's_neighbours": [{"atoms": "Si2–Si3", "group": "Si(Ge)(Ge)(Si), which leaves", "length_ang": 2.383, "bond_order": 0.84, "charge": -0.15}, {"atoms": "Si2–O1", "group": "OH", "length_ang": 1.728, "bond_order": 0.63, "charge": -0.84, "hydrogen_bonds_accepted": 1, "angle_from_the_leaving_atom": 125}, {"atoms": "Si2–O7", "group": "O(O)", "length_ang": 1.863, "bond_order": 0.41, "charge": -0.52, "hydrogen_bonds_accepted": 1, "angle_from_the_leaving_atom": 82}, {"atoms": "Si2–H16", "group": "H", "length_ang": 1.541, "bond_order": 0.78, "charge": -0.28, "angle_from_the_leaving_atom": 90}, {"atoms": "Si2–H17", "group": "H", "length_ang": 1.493, "bond_order": 0.87, "charge": -0.2, "angle_from_the_leaving_atom": 119}]}, {"point": "saddle 2", "what": "Between the two ends of its descents, Si3–O7 forms, Si2–Si3 breaks and O7–O8 breaks.", "unstable_mode_per_cm": "377i", "that_mode_mostly_changes": ["O7–O8", "Si3–O7"], "free_energy_at_25_C_kJ_per_mol": {"ωB97M-V": 79.4, "PBE0-D3(BJ)": 70.3, "r²SCAN-D4": 41.8, "LC-ωPBE-D3(BJ)": 96.8, "ωB97M-V in C-PCM": 89.0}, "energy_without_thermal_terms_by_ωB97M-V_kJ_per_mol": 8.9, "centre": "Si2", "centre's_charge": 1.02, "centre's_neighbours": [{"atoms": "Si2–Si3", "group": "Si(Ge)(Ge)(Si), which leaves", "length_ang": 2.426, "bond_order": 0.75, "charge": -0.13}, {"atoms": "Si2–O1", "group": "OH", "length_ang": 1.725, "bond_order": 0.63, "charge": -0.85, "hydrogen_bonds_accepted": 1, "angle_from_the_leaving_atom": 129}, {"atoms": "Si2–O7", "group": "O(O)", "length_ang": 1.79, "bond_order": 0.49, "charge": -0.54, "hydrogen_bonds_accepted": 1, "angle_from_the_leaving_atom": 77}, {"atoms": "Si2–H16", "group": "H", "length_ang": 1.533, "bond_order": 0.77, "charge": -0.26, "angle_from_the_leaving_atom": 87}, {"atoms": "Si2–H17", "group": "H", "length_ang": 1.491, "bond_order": 0.87, "charge": -0.21, "angle_from_the_leaving_atom": 118}], "other_changing_bonds": [{"atoms": "Si3–O7", "length_ang": 2.659, "bond_order": 0.12}, {"atoms": "O7–O8", "length_ang": 1.583, "bond_order": 0.8}]}, {"point": "the products' complex", "molecules": "Ge₂Si₃H₁₂O₂ + C₂H₄O₂ + 3 H₂O", "free_energy_at_25_C_kJ_per_mol": {"ωB97M-V": -492.1, "PBE0-D3(BJ)": -468.9, "r²SCAN-D4": -475.1, "LC-ωPBE-D3(BJ)": -484.4, "ωB97M-V in C-PCM": -486.0}, "energy_without_thermal_terms_by_ωB97M-V_kJ_per_mol": -556.0, "centre": "Si2", "centre's_charge": 1.37, "centre's_neighbours": [{"atoms": "Si2–Si3", "group": "Si(Ge)(Ge)(O)(Si), which leaves", "length_ang": 3.164, "bond_order": 0, "charge": 0.57}, {"atoms": "Si2–O1", "group": "OH", "length_ang": 1.645, "bond_order": 0.77, "charge": -0.9, "hydrogen_bonds_accepted": 1}, {"atoms": "Si2–O7", "group": "O(Si)", "length_ang": 1.637, "bond_order": 0.73, "charge": -1.0, "hydrogen_bonds_accepted": 0}, {"atoms": "Si2–H16", "group": "H", "length_ang": 1.478, "bond_order": 0.88, "charge": -0.2}, {"atoms": "Si2–H17", "group": "H", "length_ang": 1.478, "bond_order": 0.88, "charge": -0.19}]}], "barrier": {"at_25_C_kJ_per_mol": {"ωB97M-V": 79.4, "PBE0-D3(BJ)": 79.7, "r²SCAN-D4": 73.4, "LC-ωPBE-D3(BJ)": 96.8, "ωB97M-V in C-PCM": 101.9}, "range_over_the_methods_kJ_per_mol": 28.5, "that_range_as_percent_of_ωB97M-V's_barrier": 36, "by_ωB97M-V_it_runs": "from the separate reactants to saddle 2", "its_parts_by_ωB97M-V_kJ_per_mol": {"energy_in_a_vacuum": 2.1, "the_continuum": 6.8, "zero_point_energy": 7.4, "thermal_enthalpy": -4.1, "minus_T_times_entropy": 67.2}, "the_same_rise_by_the_structures'_B3LYP-D4_kJ_per_mol": 72.9}, "rates": [{"celsius": 25, "barrier_by_ωB97M-V_kJ_per_mol": 79.4, "log10_of_the_rate_per_second_with_1_mol_per_L_of_etchant": {"ωB97M-V": -1.1, "PBE0-D3(BJ)": -1.2, "r²SCAN-D4": -0.1, "LC-ωPBE-D3(BJ)": -4.2, "ωB97M-V in C-PCM": -5.1}, "log10_of_the_dilute_rate_constant_from_the_separate_reactants_by_ωB97M-V_L_per_mol_s": -1.1}, {"celsius": 80, "barrier_by_ωB97M-V_kJ_per_mol": 91.5, "log10_of_the_rate_per_second_with_1_mol_per_L_of_etchant": {"ωB97M-V": -0.7, "PBE0-D3(BJ)": -0.6, "r²SCAN-D4": 0.3, "LC-ωPBE-D3(BJ)": -3.2, "ωB97M-V in C-PCM": -3.9}}], "another_path": {"mechanism": "oxidation in one step", "points": ["the reactants' complex", {"point": "saddle 3", "what": "Between the two ends of its descents, Si2–O7 forms, Si3–O7 forms, Si2–Si3 breaks, O7–O8 breaks and H35 moves from O7 to O8.", "unstable_mode_per_cm": "426i", "that_mode_mostly_changes": ["O7–O8", "Si3–O7", "Si2–O7"], "free_energy_at_25_C_kJ_per_mol": {"ωB97M-V": 90.4, "PBE0-D3(BJ)": 81.0, "r²SCAN-D4": 54.1, "LC-ωPBE-D3(BJ)": 107.0, "ωB97M-V in C-PCM": 104.2}, "energy_without_thermal_terms_by_ωB97M-V_kJ_per_mol": 25.3, "centre": "Si2", "centre's_charge": 0.99, "centre's_neighbours": [{"atoms": "Si2–Si3", "group": "Si(Ge)(Ge)(Si), which leaves", "length_ang": 2.422, "bond_order": 0.75, "charge": -0.13}, {"atoms": "Si2–O1", "group": "OH", "length_ang": 1.69, "bond_order": 0.7, "charge": -0.9, "hydrogen_bonds_accepted": 1, "angle_from_the_leaving_atom": 126}, {"atoms": "Si2–O7", "group": "O(O)", "length_ang": 1.907, "bond_order": 0.41, "charge": -0.52, "hydrogen_bonds_accepted": 1, "angle_from_the_leaving_atom": 75}, {"atoms": "Si2–H16", "group": "H", "length_ang": 1.527, "bond_order": 0.78, "charge": -0.26, "angle_from_the_leaving_atom": 88}, {"atoms": "Si2–H17", "group": "H", "length_ang": 1.491, "bond_order": 0.88, "charge": -0.2, "angle_from_the_leaving_atom": 117}], "other_changing_bonds": [{"atoms": "Si3–O7", "length_ang": 2.656, "bond_order": 0.11}, {"atoms": "O7–O8", "length_ang": 1.589, "bond_order": 0.8}]}, "the products' complex"], "barrier_at_25_C_kJ_per_mol": {"ωB97M-V": 90.4, "PBE0-D3(BJ)": 81.0, "r²SCAN-D4": 54.1, "LC-ωPBE-D3(BJ)": 107.0, "ωB97M-V in C-PCM": 104.2}}, "net_reaction": {"about": "That bond's reaction with the neutral reagent, between separate molecules in the continuum with no explicit water, each at 1 mol/L but for water, which is pure. The path's own products may differ from these, as by taking up water. Against eight measured equilibria, ωB97M-V's net reactions are 28 kJ/mol (109%) too favourable for the four in which HF replaces a borate's OH, and 6 (47%) off on average for the rest.", "smiles": "CC(=O)OO + O[SiH2][Si]([SiH3])([GeH3])[GeH3] >> CC(=O)O + O[SiH2]O[Si]([SiH3])([GeH3])[GeH3]", "free_energy_at_25_C_kJ_per_mol": {"ωB97M-V": -505.2, "PBE0-D3(BJ)": -475.4, "r²SCAN-D4": -482.8, "LC-ωPBE-D3(BJ)": -494.2, "CCSD(T)": -510.6, "ωB97M-V in C-PCM": -503.7}, "energy_without_thermal_terms_by_ωB97M-V_kJ_per_mol": -512.4}, "starts_in_the_search": 7504, "series": ["SiH₂(OH) bound to a larger piece of Si or SiGe, in which what changes is the group that leaves", "SiH₂(OH)–Si(SiH₃)(GeH₃)₂ with each etchant"], "structures_ang": {"the separate cluster": ["O 0.926 -2.848 -0.877", "Si 1.531 -1.292 -0.911", "Si -0.009 0.227 -0.011", "Si 0.881 2.394 -0.012", "Ge -2.026 0.162 -1.299", "Ge -0.486 -0.453 2.234", "H 0.564 -3.176 -0.039", "H 1.805 -1.030 -2.345", "H 2.819 -1.220 -0.166", "H 2.142 2.446 0.775", "H -0.087 3.348 0.592", "H 1.176 2.843 -1.399", "H -3.086 1.110 -0.699", "H -1.758 0.593 -2.756", "H -2.608 -1.266 -1.314", "H 0.783 -0.387 3.109", "H -1.008 -1.906 2.251", "H -1.561 0.455 2.867"], "the reactants' complex": ["O 1.103 -2.120 1.036", "Si 1.599 -2.365 -0.533", "Si 0.859 -0.666 -1.972", "Si 1.883 -0.963 -4.061", "Ge 1.524 1.464 -1.104", "Ge -1.509 -0.788 -2.294", "O -1.815 0.481 2.875", "O -1.470 1.445 1.872", "C -2.484 1.660 1.007", "C -2.066 2.638 -0.050", "O -3.559 1.106 1.093", "O 0.322 0.487 4.310", "O -1.501 -1.969 1.550", "O 2.254 -0.123 2.527", "H 0.120 -2.064 1.221", "H 3.082 -2.383 -0.479", "H 1.129 -3.690 -1.025", "H 3.364 -0.893 -3.936", "H 1.447 0.094 -5.012", "H 1.528 -2.285 -4.643", "H 1.051 1.657 0.349", "H 0.949 2.611 -1.960", "H 3.064 1.572 -1.125", "H -2.279 -0.671 -0.964", "H -1.988 0.349 -3.221", "H -1.884 -2.135 -2.948", "H -0.970 0.521 3.454", "H -1.745 2.064 -0.935", "H -1.231 3.267 0.280", "H -2.933 3.252 -0.328", "H 1.072 0.294 3.682", "H 0.523 1.352 4.700", "H -1.972 -1.861 0.708", "H -1.657 -1.124 2.029", "H 1.853 -0.842 1.980", "H 2.335 0.628 1.918"], "saddle 1": ["O -0.873 -2.384 2.781", "Si -1.087 -0.959 1.764", "Si 0.162 -1.788 -0.071", "Si -0.612 -3.877 -0.790", "Ge 2.373 -2.187 0.775", "Ge 0.378 -0.438 -2.035", "O -1.216 0.818 1.024", "O -2.005 0.793 -0.181", "C -2.188 1.982 -0.745", "C -3.007 1.876 -1.997", "O -1.738 3.032 -0.304", "O 0.293 3.819 1.289", "O 3.233 1.376 -0.207", "O 1.600 1.755 1.721", "H -1.407 -3.149 2.522", "H -0.312 -0.133 2.747", "H -2.575 -1.052 1.675", "H -1.958 -3.771 -1.421", "H -0.726 -4.829 0.350", "H 0.301 -4.491 -1.794", "H 3.466 -1.873 -0.276", "H 2.669 -1.298 2.005", "H 2.575 -3.655 1.218", "H -0.877 -0.517 -2.932", "H 0.615 1.054 -1.710", "H 1.578 -0.908 -2.893", "H 0.900 1.070 1.719", "H -3.394 0.862 -2.152", "H -3.837 2.596 -1.936", "H -2.369 2.162 -2.848", "H -0.465 3.504 0.732", "H 0.762 4.477 0.750", "H 3.656 0.501 -0.189", "H 2.755 1.403 -1.052", "H 1.088 2.672 1.526", "H 2.241 1.558 0.937"], "intermediate 1": ["O 1.180 1.294 -1.657", "Si -0.185 0.247 -1.823", "Si -2.178 0.395 -0.526", "Si -3.988 0.315 -2.013", "Ge -2.217 2.585 0.444", "Ge -2.600 -1.173 1.230", "O 0.412 -0.678 -0.320", "O 1.822 -1.102 -0.435", "C 2.134 -2.176 0.294", "C 1.051 -2.932 0.987", "O 3.330 -2.452 0.340", "O 4.680 0.032 0.190", "O 2.699 1.687 0.336", "O 0.968 0.727 1.975", "H 1.165 2.036 -2.280", "H -0.805 1.163 -2.895", "H 0.033 -0.944 -2.696", "H -5.283 0.448 -1.290", "H -4.022 -0.973 -2.759", "H -3.918 1.413 -3.016", "H -1.642 3.639 -0.530", "H -3.648 3.034 0.821", "H -1.370 2.644 1.737", "H -4.029 -1.018 1.803", "H -2.467 -2.628 0.726", "H -1.614 -0.996 2.405", "H 3.490 1.038 0.297", "H 0.598 -2.292 1.759", "H 1.476 -3.830 1.447", "H 0.253 -3.192 0.279", "H 4.316 -0.882 0.217", "H 5.287 0.092 0.945", "H 2.124 1.535 -0.512", "H 2.083 1.375 1.093", "H 0.585 0.185 1.242", "H 0.281 1.380 2.187"], "saddle 2": ["O 1.259 1.319 -1.686", "Si -0.158 0.344 -1.816", "Si -2.145 0.374 -0.424", "Si -3.933 0.240 -1.935", "Ge -2.220 2.576 0.518", "Ge -2.596 -1.170 1.345", "O 0.323 -0.615 -0.384", "O 1.823 -1.118 -0.449", "C 2.072 -2.170 0.313", "C 0.945 -2.897 0.971", "O 3.261 -2.478 0.434", "O 4.705 -0.074 0.346", "O 2.777 1.643 0.334", "O 1.006 0.730 1.956", "H 1.250 2.091 -2.271", "H -0.861 1.375 -2.706", "H -0.018 -0.765 -2.802", "H -5.236 0.410 -1.234", "H -3.964 -1.082 -2.621", "H -3.843 1.292 -2.984", "H -1.701 3.632 -0.485", "H -3.653 2.988 0.927", "H -1.340 2.673 1.786", "H -4.017 -0.962 1.924", "H -2.514 -2.632 0.852", "H -1.598 -1.011 2.511", "H 3.549 0.967 0.313", "H 0.483 -2.240 1.723", "H 1.328 -3.803 1.453", "H 0.166 -3.142 0.237", "H 5.270 -0.009 -0.440", "H 4.295 -0.970 0.301", "H 2.215 1.514 -0.521", "H 2.139 1.351 1.081", "H 0.582 0.222 1.225", "H 0.348 1.397 2.210"], "the products' complex": ["O 1.829 0.188 1.699", "Si 1.880 -1.450 1.557", "Si 0.303 -1.964 -1.137", "Si -0.768 -4.011 -1.555", "Ge 2.184 -1.717 -2.607", "Ge -1.231 -0.161 -1.519", "O 0.800 -1.989 0.451", "O -0.429 1.495 2.114", "C -1.551 0.982 2.125", "C -1.808 -0.424 2.577", "O -2.612 1.630 1.700", "O -1.990 3.905 0.622", "O 2.280 1.871 -0.472", "O 0.471 3.932 -0.515", "H 0.974 0.626 1.967", "H 1.535 -2.104 2.837", "H 3.256 -1.767 1.121", "H -1.917 -4.198 -0.629", "H -1.277 -4.033 -2.952", "H 0.170 -5.152 -1.373", "H 3.249 -2.804 -2.346", "H 2.867 -0.341 -2.447", "H 1.712 -1.845 -4.071", "H -0.657 1.187 -1.047", "H -2.574 -0.398 -0.799", "H -1.515 -0.064 -3.034", "H 2.209 1.310 -1.260", "H -1.053 -0.734 3.311", "H -2.821 -0.533 2.987", "H -1.725 -1.078 1.693", "H -2.353 2.533 1.295", "H -2.597 4.117 -0.105", "H 1.095 3.164 -0.476", "H 2.160 1.252 0.283", "H -1.085 3.883 0.211", "H 0.989 4.692 -0.208"], "saddle 3": ["O 1.251 1.569 -1.312", "Si -0.135 0.749 -1.820", "Si -2.164 0.451 -0.531", "Si -3.790 0.677 -2.211", "Ge -2.464 2.331 0.920", "Ge -2.711 -1.554 0.651", "O 0.198 -0.753 -0.692", "O 1.343 -1.827 -0.937", "C 2.589 -1.456 -0.710", "C 3.545 -2.614 -0.821", "O 2.943 -0.317 -0.421", "O 2.676 -1.353 2.649", "O 1.246 2.400 1.312", "O 0.639 -0.038 1.783", "H 1.933 0.953 -0.952", "H -0.764 1.995 -2.440", "H 0.029 -0.084 -3.045", "H -3.756 2.030 -2.830", "H -5.154 0.467 -1.652", "H -3.591 -0.322 -3.297", "H -1.823 3.602 0.317", "H -3.962 2.632 1.156", "H -1.815 2.090 2.300", "H -4.174 -1.541 1.156", "H -2.557 -2.782 -0.276", "H -1.801 -1.778 1.877", "H 0.558 3.030 1.578", "H 3.089 -3.484 -1.309", "H 3.848 -2.891 0.201", "H 4.439 -2.286 -1.370", "H 3.476 -1.092 2.163", "H 2.880 -1.182 3.583", "H 1.186 2.333 0.328", "H 0.885 0.958 1.681", "H 0.450 -0.371 0.836", "H 1.456 -0.542 2.135"]}, "run_times": ["search by a learned potential (OrbMol-v2) plus a model of solvation (36 atoms): 1,116 s on 32 vCPUs (AMD EPYC).", "convergence of saddles, with the descents to their ends, by B3LYP-D4 in C-PCM water, in PySCF, 3 runs (36 atoms): 1,419 to 2,746 s each on 16 vCPUs (AMD EPYC, Intel Xeon).", "relaxation of the lowest candidates by B3LYP-D4 in C-PCM water, in PySCF, 3 runs (36 atoms): 1,484 to 1,548 s each on 16 vCPUs (AMD EPYC, Intel Xeon).", "vibrations by B3LYP-D4 in C-PCM water, in PySCF, 12 runs (36 atoms): 910 to 2,284 s each on 32 vCPUs (AMD EPYC, Intel Xeon).", "def2-TZVPD single points in PySCF, in four functionals in SMD water, and in ωB97M-V also in C-PCM and a vacuum, 6 runs (36 atoms): 1,343 to 2,293 s each on 8 vCPUs (AMD EPYC, Intel Xeon).", "search by a learned potential (OrbMol-v2) plus a model of solvation, 3 runs (18 to 19 atoms): 185 to 634 s each on 16 vCPUs (AMD EPYC).", "relaxation of the lowest candidates by B3LYP-D4 in C-PCM water, in PySCF, 2 runs (18 to 19 atoms): 242 to 351 s each on 8 vCPUs (AMD EPYC, Intel Xeon).", "vibrations by B3LYP-D4 in C-PCM water, in PySCF, 3 runs (18 to 19 atoms): 214 to 491 s each on 16 vCPUs (AMD EPYC).", "relaxation of the lowest candidates by B3LYP-D4 in C-PCM water, in PySCF, 3 runs (8 to 18 atoms): 30 to 246 s each on 4 vCPUs (AMD EPYC).", "search by a learned potential (OrbMol-v2) plus a model of solvation, 2 runs (8 to 9 atoms): 22 to 279 s each on 4 vCPUs (AMD EPYC).", "vibrations by B3LYP-D4 in C-PCM water, in PySCF, 2 runs (8 to 9 atoms): 50 to 58 s each on 4 vCPUs (AMD EPYC).", "def2-TZVPD single points in PySCF, in four functionals in SMD water, and in ωB97M-V also in C-PCM and a vacuum, 5 runs (8 to 19 atoms): 44 to 397 s each on 4 vCPUs (AMD EPYC)."]}